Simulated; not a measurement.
{"formula": "Sr3FeScO6", "space_group": "R-3c", "property": "relaxed structure and formation energy", "method": {"name": "r²SCAN+U (U = 2.5 eV on Fe)", "program": "dft", "known_error": "On oxides and halides with a U in our tests, it missed measured formation enthalpies by 0.03 eV per atom and volumes by 1% on average. Its competing phases and elements may have used any of our builds. Put on one zero, their energies agreed within 0.13 meV per atom in nine of ten, but about one magnetic run in fifty ended in another state."}, "notes": ["A learned potential took the relaxation's first steps, and DFT finished it. No distortion of lower symmetry was looked for, except any that an order of spins or orbitals brings, so the crystal may be unstable against one.", "The hull is built from a list of measured and predicted phases of these elements, in the same method. Most of those were relaxed by a learned potential and then loosely by DFT, which in a few left the potential's cell as it was.", "The energies of the metals with a U, and of O₂, F₂ and Cl₂, each have a shift that is fitted to measured formation enthalpies.", "Our list of phases has no other structure of this formula, so none was compared.", "Its gap is called direct or indirect in the zone of the magnetic cell, which is twice as large as the crystal's primitive cell and folds its bands.", "In our tests on oxides, the gap in r²SCAN with a U missed measured ones by 0.5 eV on average, and was about as often too wide as too narrow.", "r²SCAN+U can choose the wrong magnetic order, or give one to a crystal that really has none."], "values": {"formation_energy_eV_per_atom": -3.005, "energy_above_hull_meV_per_atom": 11, "band_gap_eV": 2.39, "gap_is_direct": true, "least_direct_gap_eV": 2.39, "density_g_per_cm3": 5.07, "volume_Å3_per_atom": 13.69, "magnetic_order": "antiferromagnetic", "kind_of_order_is_decided_in_this_method": true, "net_moment_μB_per_formula_unit": 0.0, "dimensions_of_bonding": 3, "is_polar": false, "nearest_neighbours_Å": {"Fe–O": 2.04, "Sc–O": 2.15, "Sr–O": 2.48}, "neighbours": {"Sr": "8 O (2 at 2.48, 4 at 2.68 and 2 at 2.74 Å)", "Fe": "6 O at 2.04 Å [FeO₆ octahedron, angles 84 to 96°]", "Sc": "6 O at 2.15 Å [ScO₆ trigonal prism]", "O": "1 Fe at 2.04 Å, 1 Sc at 2.15 Å (Fe–O–Sc 82°) and 4 Sr (1 at 2.48, 2 at 2.68 and 1 at 2.74 Å)"}, "shortest_distances_of_other_pairs_Å": {"Fe–Sc": 2.75, "Sr–Fe": 3.23, "Sr–Sc": 3.57, "Sr–Sr": 3.6}, "lowest_mixture_of_other_formulas": [{"formula": "Sr3Fe2O6", "space_group": "I4/mmm", "share_of_atoms": 0.5, "formation_energy_eV_per_atom": -2.55, "structure_is_from": "the Materials Project"}, {"formula": "SrSc2O4", "space_group": "Pnma", "share_of_atoms": 0.318, "formation_energy_eV_per_atom": -3.732, "structure_is_from": "the Materials Project"}, {"formula": "SrO", "space_group": "Fm-3m", "share_of_atoms": 0.182, "formation_energy_eV_per_atom": -3.05, "structure_is_from": "the Materials Project"}], "energy_above_that_mixture_meV_per_atom": 11}, "structure": {"cell": {"a": 9.741, "c": 10.996}, "sites": [["Sr", "18e", 0.3661, 0, 0.25], ["Fe", "6b", 0, 0, 0], ["Sc", "6a", 0, 0, 0.25], ["O", "36f", 0.02, 0.1714, 0.3828]], "relaxed_in": "r²SCAN+U (U = 2.5 eV on Fe)", "before_relaxation": {"source": "a guess, made by putting other elements into another crystal's structure, and relaxing or resizing it with learned potentials", "space_group": "R-3c", "cell": {"a": 9.632, "c": 10.844}, "sites": [["Sr", "18e", 0.3685, 0, 0.25], ["Fe", "6b", 0, 0, 0], ["Sc", "6a", 0, 0, 0.25], ["O", "36f", 0.0201, 0.1698, 0.3852]]}}, "notes_on_the_results": {"notes": ["Through its 8 O, Sr shares faces with 4 Sr and 2 Fe, edges with 4 Sr and 3 Sc, and corners with 4 Sr, 2 Fe and 2 Sc. Through its 6 O, Fe shares faces with 6 Sr and 2 Sc, and corners with 6 Sr. Through its 6 O, Sc shares faces with 2 Fe, edges with 9 Sr, and corners with 6 Sr.", "The formation energy is relative to fcc Sr (ferromagnetic in r²SCAN, unlike the real metal; the moments lower that metal by about 8 meV per Sr atom), Fe's fitted energy, hcp Sc (ferromagnetic in r²SCAN, unlike the real metal; the moments lower that metal by about 40 meV per Sc atom) and O₂'s fitted energy.", "The relaxed crystal is itself among the listed phases, one built by analogy with a form of Sr₃NiScO₆.", "Occupations of the d shells' natural orbitals, out of 1 for each spin, with U = 2.5 eV on Fe: Fe, majority 1.00 × 2, 0.99 × 3 and minority 0.28 × 2, 0.11, 0.09 × 2."]}, "run_times": {"relaxation_and_ground_state": ["The learned potential PET-OMat, first guess at the structure, which DFT may not use (22 atoms): 9 s on 4 vCPUs (Intel Xeon).", "r²SCAN+U single point, 6 runs (spin-polarised): from 10 s (22 atoms, 3×3×3 k-mesh, light settings) to 43 s (44 atoms, 16 k-points, light settings) on 4 vCPUs (AMD EPYC), summing to 1.8 min.", "r²SCAN+U single point, 4 runs (spin-polarised): from 13 s (44 atoms, 10 k-points, light settings) to 24 s (44 atoms, 16 k-points, light settings) on 16 vCPUs (AMD EPYC), summing to 67 s.", "r²SCAN+U relaxation (22 atoms, 54 k-points, spin-polarised, 6 steps): 17 s on 16 vCPUs (AMD EPYC).", "r²SCAN+U single point, 2 runs (22 atoms): 7 s (3×3×3 k-mesh, light settings) and 74 s (54 k-points, spin-polarised) on 4 vCPUs (AMD EPYC).", "r²SCAN+U single point, 2 runs (44 atoms, spin-polarised): 44 s (4×4×4 k-mesh) and 52 s (64 k-points) on 16 vCPUs (AMD EPYC).", "r²SCAN+U single point with band energies, 2 runs (44 atoms, 4×4×4 k-mesh, spin-polarised): 82 s (bands at 28 k-points) and 82 s (bands at 25 k-points) on 16 vCPUs (AMD EPYC).", "Together these used 1.7 vCPU-hours."]}}